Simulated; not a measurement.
{"formula": "NiGa2VO6", "space_group": "C2/c", "property": "band gap", "method": {"name": "HSE06, without phonons or spin–orbit coupling", "program": "dft", "known_error": "In our tests on 44 magnetic insulators of 3d metals, HSE06 missed the measured gap, mostly an edge of absorption, by 0.7 eV on average, and was usually too wide."}, "notes": ["Whether the gap is direct is judged in the zone of the magnetic cell, which is twice as large as the crystal's primitive cell and folds its bands.", "Excitations within a partly filled d shell can absorb light far below this gap.", "The remaining notes are on the crystal's structure and ground state.", "r²SCAN+U can choose the wrong magnetic order, or give one to a crystal that really has none."], "values": {"band_gap_eV": 3.14, "gap_type": "indirect", "least_direct_gap_eV": 3.2, "sizes_of_the_largest_moments_within_atomic_spheres_μB": {"Ni": 1.71, "V": 0.8}}, "structure": {"cell": {"a": 9.537, "b": 8.871, "c": 5.123, "beta": 99.75}, "sites": [["Ni", "4e", 0, 0.0873, 0.25], ["Ga", "8f", 0.1907, 0.4075, 0.3054], ["V", "4e", 0, 0.7407, 0.25], ["O", "8f", 0.104, 0.259, 0.0863], ["O", "8f", 0.1133, 0.0935, 0.6308], ["O", "8f", 0.1338, 0.4131, 0.6326]], "relaxed_in": "r²SCAN+U (U = 2.4 eV on Ni and 1 eV on V)", "starting_structure": "a calculated one from the Alexandria database"}, "ground_state": {"method": "r²SCAN+U", "program": "dft", "energy_above_hull_meV_per_atom": 45, "band_gap_eV": 1.53, "magnetic_order": "antiferromagnetic"}, "run_times": {"this_property": ["HSE06 single point with band energies (40 atoms, 16 k-points, bands at 5 k-points, spin-polarised): 1.8 min on 16 vCPUs (AMD EPYC)."]}}